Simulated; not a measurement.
{"formula": "Rb2KUCl6", "space_group": "C2/m", "property": "band gap", "method": {"name": "HSE06, without phonons or spin–orbit coupling", "program": "dft", "known_error": "We have no test on such magnets, and in our tests on four magnetic dioxides of actinides HSE06 missed the measured gap by 0.3 eV on average."}, "notes": ["Spin–orbit coupling, which is left out, splits a partly filled f shell, and may change this gap markedly.", "Coordinates of k are in the reciprocal axes of the conventional cell.", "The remaining notes are on the crystal's structure and ground state.", "The ground state's moments on uranium are the spins alone, without the orbital moments that spin–orbit coupling brings. The real moments on uranium, and their order, may be quite different, or they may vanish.", "r²SCAN+U can choose the wrong magnetic order, or give one to a crystal that really has none."], "caution": "The crystal's structure or ground state is in some doubt; see the notes after the results.", "structure": {"cell": {"a": 13.481, "b": 7.873, "c": 8.018, "beta": 124.2}, "sites": [["Rb", "4i", 0.2468, 0, 0.7249], ["K", "2a", 0, 0, 0], ["U", "2d", 0, 0.5, 0.5], ["Cl", "4i", 0.2688, 0, 0.1546], ["Cl", "8j", 0.0676, 0.2557, 0.3344]], "relaxed_in": "r²SCAN+U (U = 1 eV on uranium)", "starting_structure": "a calculated one from the Alexandria database"}, "values": {"band_gap_eV": 2.82, "gap_type": "direct", "valence_top_at": "Γ", "conduction_bottom_at": "Γ", "least_direct_gap_eV": 2.82, "band_gap_with_spin_orbit_eV": null, "sizes_of_the_largest_moments_within_atomic_spheres_μB": {"U": 2.72}}, "ground_state": {"method": "r²SCAN+U", "program": "dft", "energy_above_hull_meV_per_atom": 30, "band_gap_eV": 2.35, "band_gap_with_spin_orbit_eV": 2.09, "magnetic_order": "ferromagnetic", "kind_of_order_is_decided_in_this_method": false}, "notes_on_the_results": {"notes": ["Both edges belong to the majority spin.", "The valence bands are as high at the zone-boundary point k = (0.5, 0.5, −0.5), to within 0.01 eV.", "HSE06 with spin–orbit coupling isn't set up here for magnets. The change that the coupling makes in r²SCAN+U would leave a gap of 2.57 eV, but what it does to this partly filled shell there needn't hold in HSE06.", "The remaining notes are on the crystal's structure and ground state.", "The magnetic order is undecided, since the lowest states are too close to rank with confidence. The spins lie 7.8 Å or more apart and hardly couple, so they would be paramagnetic at all but the lowest temperatures."]}, "run_times": {"this_property": ["HSE06 single point with band energies, 2 runs (10 atoms, 3×3×3 k-mesh, bands at 6 k-points, spin-polarised): 3.2 to 3.9 min each on 16 vCPUs (Intel Xeon).", "PBEsol+U single point, 2 runs (10 atoms, 2×2×2 k-mesh, spin-polarised): 11 to 24 s each on 4 vCPUs (Intel Xeon).", "PBEsol+U search for the lowest filling of the orbitals (10 atoms, 2×2×2 k-mesh, spin-polarised, light settings): 20 s on 4 vCPUs (Intel Xeon).", "Together these used 1.9 vCPU-hours."]}}